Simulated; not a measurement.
{"formula": "V3Ir", "space_group": "Pm-3n", "property": "core-level shift in X-ray photoemission", "of": {"line": "Ir 4f", "reference": "iridium, in space group 225"}, "method": {"name": "r²SCAN without spin–orbit coupling, with a core electron lifted to the Fermi level on one atom in a supercell of 32 atoms, and the valence electrons relaxed (ΔSCF). Our own script subtracts the reference crystal's result", "program": "VASP 6.6.1", "known_error": "In our tests on 43 lines of metals it missed the measured shifts by 0.3 eV on average, and Pd's and Pt's in intermetallics were about 0.6 too high."}, "notes": ["A positive shift is a higher binding energy than the reference's. The initial-state part is from the level's depth in the ground state, and the screening part is positive where the hole is screened less well than in the reference. Satellites, vibrations and surfaces are left out.", "The level's depth is from the crystal's own cell, and the screening part from two runs of the supercell with the same settings, with the hole and without. There the hole's atom is a species of its own, and the others may have softer PAW files.", "The reference was calculated at its measured structure."], "caution": "The crystal's structure or ground state is in some doubt; see the notes after the results.", "structure": {"cell": {"a": 4.756}, "sites": [["V", "6c", 0.25, 0, 0.5], ["Ir", "2a", 0, 0, 0]], "relaxed_in": "r²SCAN", "starting_structure": "a measured one from the Crystallography Open Database"}, "values": {"binding_energy_from_the_fermi_level_eV": 60.8, "binding_energy_shift_eV": 0.0, "initial_state_part_eV": -0.21, "screening_part_eV": 0.21, "counted_from": "the Fermi level", "reference_counted_from": "the Fermi level"}, "ground_state": {"method": "r²SCAN", "program": "our DFT code", "energy_above_hull_meV_per_atom": 0, "magnetic_order": "none"}, "notes_on_the_results": {"notes": ["The remaining notes are on the crystal's structure and ground state.", "Learned potentials relaxed some other structures of this formula and put them higher, and DFT didn't calculate them, so one may still be lower."]}, "run_times": {"this_property": ["VASP, r²SCAN ground state with its core levels, 2 runs: 13 s (1 atom, 24×24×24 k-mesh) and 47 s (8 atoms, 864 k-points) on 16 vCPUs (AMD EPYC).", "VASP, r²SCAN ΔSCF core-level binding energy from a ground state and a core-hole run, 2 runs (4×4×4 k-mesh): 4.0 min (27 atoms) and 5.6 min (32 atoms) on 16 vCPUs.", "Together these used 2.8 vCPU-hours.", "Its runs, timed or not, include those on its reference."]}}